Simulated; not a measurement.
{"formula": "CuGeAsS", "space_group": "R3m", "property": "point defect", "of": {"defect": "As on S's site"}, "method": {"name": "HSE06 supercell at one k-point, with the atoms held where r²SCAN left them after a search in PBEsol, and corrected for its size", "program": "VASP 6.6.1, with our DFT code for the band gap and the permittivities, and pydefect 0.10.1 for the correction", "known_error": "This sort of defect wasn't checked systematically, but donors' levels deeper than 0.1 eV were 0.3 eV from measured ones on average, and anion vacancies' 0.5 eV; those tests had no host whose gap r²SCAN closes."}, "notes": ["Charges from +1 to −1 were calculated, in a supercell of 48 atoms whose images lie 10.2 Å apart. There, at one mean-value k-point, away from Γ, VASP relaxed six defect structures with PBEsol, and then, with r²SCAN, the best at each charge that the defect held. A relaxation stops, often at its first step in the second functional, once it is predicted to gain under 4 meV more in the first or 8 meV in the second, and that gain is counted. One that runs out of steps may have up to 50 meV left. The size correction (after Kumagai and Oba) uses a static permittivity of 11.7 to 11.8 by axis, from our DFT code's perturbation theory with r²SCAN. That functional gives this crystal next to no gap, so the permittivity is a rough one, from a coarse k-mesh that avoids the points of high symmetry, and with the response to a field in HSE06.", "The remaining notes are on the crystal's structure and ground state.", "r²SCAN puts Cu's and Ag's filled d levels too high, so such a compound's gap is typically 0.6 to 1.1 eV too narrow, and can close."], "caution": "Some of these results are doubtful; see the notes after them.", "values": {"host_band_gap_eV": 0.39, "stable_charges": [0], "further_charges_may_be_stable": true, "transition_levels": []}, "structure": {"cell": {"a": 3.843, "c": 18.811}, "sites": [["Cu", "3a", 0, 0, 0], ["Ge", "3a", 0, 0, 0.4823], ["As", "3a", 0, 0, 0.8728], ["S", "3a", 0, 0, 0.3642]], "relaxed_in": "r²SCAN", "starting_structure": "a calculated one from the Alexandria database"}, "ground_state": {"method": "r²SCAN", "program": "our DFT code", "energy_above_hull_meV_per_atom": 0, "magnetic_order": "none"}, "notes_on_the_results": {"notes": ["VASP then ran HSE06 on three of the defect's structures and on the perfect cell, with the atoms held. Those are the states that were stable in r²SCAN or might become so, and the hybrid hasn't tested any other charge. The valence-band top is the perfect cell's highest level, moved by r²SCAN's step from its k-point to the true top, and the gap of 0.4 eV is HSE06's by our DFT code.", "The defect is neutral at every Fermi level, with no level found in the gap. No positive state was found to be stable in the gap (though the crossing (+1/0) lies only 0.02 eV inside the valence band). No negative state was found to be stable in the gap (though the crossing (0/−1) lies only 0.10 eV inside the conduction band).", "Counting from the valence-band top, the study from r²SCAN's energies, in the same gap, has (0/−1) at 0.13 eV.", "At a charge of 0, with one unpaired electron and 53% of the atoms' spin on one As and three Cu, it has 3 Cu at 2.34 to 2.38 Å and 1 Ge at 2.34 Å, where S had 1 Ge at 2.22 Å and 3 Cu at 2.29 Å.", "In our runs such a defect very seldom keeps an odd electron at every Fermi level, so another stable charge and its level may well have been missed. Only the nearest neighbours are listed, so longer bonds may be left out.", "In r²SCAN the crystal's bands meet or nearly do, so its step to the valence-band top is rough."]}, "run_times": {"this_property": ["Our DFT code, r²SCAN single point, 2 runs (4 atoms): 3 s (108 k-points) and 12 s (2,916 k-points) on 4 vCPUs (AMD EPYC).", "Our DFT code, HSE06 single point with band energies, 3 runs (4 atoms, 196 k-points): from 29 s to 47 s (both of those: bands at 3 k-points) on 16 vCPUs (AMD EPYC), summing to 1.9 min.", "Our DFT code, HSE06 single point (4 atoms, 196 k-points): 29 s on 16 vCPUs (AMD EPYC).", "Our DFT code, r²SCAN single point with band energies (4 atoms, 256 k-points, bands at 4 k-points): 7 s on 4 vCPUs (AMD EPYC).", "Our DFT code, r²SCAN DFPT permittivity and Born charges with their ground state, stopped by an error (4 atoms, 108 k-points): 6 s on 16 vCPUs (AMD EPYC).", "Our DFT code, HSE06 DFPT permittivity and Born charges with their ground state (4 atoms, 108 k-points): 8.4 min on 16 vCPUs (AMD EPYC).", "Our DFT code, r²SCAN DFPT Γ-point phonons with their ground state (4 atoms, 108 k-points): 3.8 min on 4 vCPUs (AMD EPYC).", "pydefect, finite-size charge corrections, 8 runs: 1 to 3 s each on 4 vCPUs (AMD EPYC), summing to 14 s.", "Its runs, timed or not, include those on the perfect crystal, and the semilocal search for the defect's structures."]}}